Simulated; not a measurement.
{"formula": "CuMgF5", "space_group": "C2/c", "property": "relaxed structure and formation energy", "method": {"name": "r²SCAN", "program": "dft", "known_error": "On oxides and halides in our tests, it missed measured formation enthalpies by 0.07 eV per atom and volumes by 1% on average. Its competing phases and elements may have used any of our builds. Put on one zero, their energies agreed within 0.13 meV per atom in nine of ten, but about one magnetic run in fifty ended in another state."}, "notes": ["A learned potential took the relaxation's first steps, and DFT finished it. No distortion of lower symmetry was looked for, except any that an order of spins or orbitals brings, so the crystal may be unstable against one.", "The hull is built from a list of measured and predicted phases of these elements, in the same method. Most of those were relaxed by a learned potential and then loosely by DFT, which in a few left the potential's cell as it was.", "In our tests the cohesive energies of 22 transition metals missed by 0.4 eV per atom on average, and a compound carries its elements' errors in proportion.", "A label such as F1 counts that element's sites, in the structure's order.", "The formation energy is relative to fcc Cu, hcp Mg and F₂ molecules.", "The relaxed crystal is itself among the listed phases, one from the Materials Project.", "Its gap is called direct or indirect in the zone of the magnetic cell, which is twice as large as the crystal's primitive cell and folds its bands.", "r²SCAN can choose the wrong magnetic order, or give one to a crystal that really has none."], "caution": "Some of these results are doubtful; see the notes after them.", "values": {"formation_energy_eV_per_atom": -2.536, "energy_above_hull_meV_per_atom": 57, "cohesive_energy_eV_per_atom": 3.96, "band_gap_eV": 1.63, "gap_is_direct": true, "least_direct_gap_eV": 1.63, "density_g_per_cm3": 3.75, "volume_Å3_per_atom": 11.58, "magnetic_order": "antiferromagnetic", "kind_of_order_is_decided_in_this_method": true, "net_moment_μB_per_formula_unit": 0.0, "dimensions_of_bonding": 3, "is_polar": false, "nearest_neighbours_Å": {"Cu–F": 1.85, "Mg–F": 1.91}, "neighbours": {"Cu": "6 F (2 at 1.85, 2 at 1.88 and 2 at 1.89 Å) [CuF₆ octahedron, angles 81 to 99°]", "Mg": "7 F at 1.91 to 2.33 Å [distorted MgF₇ pentagonal bipyramid]", "F1": "2 Cu at 1.89 Å (142° apart) and 1 Mg at 2.21 Å", "F2": "1 Cu at 1.88 Å and 2 Mg at 2.02 and 2.33 Å", "F3": "1 Cu at 1.85 Å and 1 Mg at 1.91 Å"}, "shortest_distances_of_other_pairs_Å": {"Cu–Mg": 3.34, "Cu–Cu": 3.58, "Mg–Mg": 3.6}, "lowest_mixture_of_other_formulas": [{"formula": "CuF3", "space_group": "R-3c", "share_of_atoms": 0.571, "formation_energy_eV_per_atom": -1.662, "structure_is_from": "our own calculations"}, {"formula": "MgF2", "space_group": "P4_2/mnm", "share_of_atoms": 0.429, "formation_energy_eV_per_atom": -3.835, "structure_is_from": "the Materials Project"}], "energy_above_that_mixture_meV_per_atom": 57}, "structure": {"cell": {"a": 8.3, "b": 6.04, "c": 7.161, "beta": 115.47}, "sites": [["Cu", "4a", 0, 0, 0], ["Mg", "4e", 0, 0.4666, 0.25], ["F", "4e", 0, 0.1008, 0.25], ["F", "8f", 0.0209, 0.3053, 0.9652], ["F", "8f", 0.2448, 0.0388, 0.6322]], "relaxed_in": "r²SCAN", "before_relaxation": {"source": "a calculated one from the Materials Project", "space_group": "C2/c", "cell": {"a": 8.298, "b": 6.051, "c": 7.134, "beta": 115.37}, "sites": [["Cu", "4a", 0, 0, 0], ["Mg", "4e", 0, 0.4654, 0.25], ["F", "4e", 0, 0.1113, 0.25], ["F", "8f", 0.0223, 0.3046, 0.9626], ["F", "8f", 0.2445, 0.0399, 0.6347]]}}, "notes_on_the_results": {"notes": ["Through its 6 F, Cu shares edges with 2 Mg, and corners with 2 Cu (Cu–F–Cu 142°) and 4 Mg. Through its 7 F, Mg shares edges with 2 Cu and 2 Mg, and corners with 4 Cu.", "Another structure of this formula, one from the Materials Project in space group P2_1/c, lies 4 meV per atom above the crystal, which counts as a tie, and its volume is about 2% smaller.", "In its magnetic order, a distortion shifts atoms by up to 0.01 Å, which is averaged out in the structure that is given.", "Without a U, the gap in r²SCAN of a compound with moments on an open d shell can be several times too narrow."]}, "run_times": {"relaxation_and_ground_state": ["The learned potential PET-MAD, first guess at the structure, which DFT may not use (14 atoms): 10 s on 4 vCPUs (AMD EPYC).", "r²SCAN single point, 2 runs (14 atoms): 9 s (128 k-points, light settings) and 15 s (60 k-points, spin-polarised) on 4 vCPUs (AMD EPYC).", "r²SCAN single point, 14 runs (spin-polarised): from 8 s (14 atoms, 128 k-points, light settings) to 55 s (56 atoms, 72 k-points) on 16 vCPUs (AMD EPYC), summing to 4.0 min.", "r²SCAN relaxation, 3 runs (spin-polarised): from 14 s (28 atoms, 30 k-points, 5 steps) to 28 s (56 atoms, 20 k-points, 5 steps) on 16 vCPUs (AMD EPYC), summing to 64 s.", "r²SCAN single point with band energies, 2 runs (28 atoms, 144 k-points, spin-polarised): 31 s (bands at 23 k-points) and 33 s (bands at 115 k-points) on 16 vCPUs (AMD EPYC).", "Together these used 1.7 vCPU-hours."]}}